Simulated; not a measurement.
{"formula": "Y3AgAu2Zn2In", "space_group": "Amm2", "property": "electric field gradients and quadrupole couplings", "method": {"name": "r²SCAN", "program": "dft", "known_error": "These runs use's own PAW data, which differ from the ground state's."}, "notes": ["The gradients are for atoms at rest. Vzz is the tensor's principal value of largest size. A coupling is the size of eQVzz/h, for the isotope's tabulated quadrupole moment Q (Stone, IAEA, INDC(NDS)-0833, 2021). A site's number counts its element's sites in the structure's order.", "Spin–orbit coupling is left out, which can move the gradients at and beside Au and In. In our tests it moved some heavy elements' by next to nothing, and Bi's in Bi₂Se₃ by over half.", "At Y1, Y2, Ag, Zn and In, a coarser mesh of k-points may change the gradient by up to a quarter, or by 0.04 × 10²¹ V/m² where it is small."], "values": {"sites": {"Y1": {"Vzz_1e21_V_per_m2": 2.85, "asymmetry": 0.75}, "Y2": {"Vzz_1e21_V_per_m2": 4.31, "asymmetry": 0.41}, "Ag": {"Vzz_1e21_V_per_m2": -3.13, "asymmetry": 0.51}, "Au": {"Vzz_1e21_V_per_m2": 27.7, "asymmetry": 0.22, "Vzz_axis": "along a", "isotope": "197Au", "quadrupole_coupling_size_MHz": 367, "highest_NQR_line_MHz": 185}, "Zn": {"Vzz_1e21_V_per_m2": -2.31, "asymmetry": 0.3, "isotope": "67Zn", "quadrupole_coupling_size_MHz": 6.81, "highest_NQR_line_MHz": 2.01}, "In": {"Vzz_1e21_V_per_m2": -8.35, "asymmetry": 0.13, "isotope": "115In", "quadrupole_coupling_size_MHz": 156, "highest_NQR_line_MHz": 25.9}}}, "structure": {"cell": {"a": 3.846, "b": 13.106, "c": 7.634}, "sites": [["Y", "2a", 0, 0, 0], ["Y", "4d", 0, 0.2085, 0.393], ["Ag", "2a", 0, 0, 0.6137], ["Au", "4e", 0.5, 0.1683, 0.0951], ["Zn", "4e", 0.5, 0.1312, 0.726], ["In", "2b", 0.5, 0, 0.3466]], "relaxed_in": "r²SCAN", "starting_structure": "a calculated one from the Open Quantum Materials Database"}, "ground_state": {"method": "r²SCAN", "program": "dft", "energy_above_hull_meV_per_atom": 7, "magnetic_order": "none"}, "notes_on_the_results": {"notes": ["By Löwdin's projections in the DFT code, Au's d orbitals hold 9.57 electrons, and dxy + dx²−y² − (dxz + dyz)/2 − dz² is 0.00, with z along the axis of Vzz. These counts move charge from anions to cations, so they compare only between sites with like neighbours, and to about 0.03 electron. A positive imbalance makes Vzz more positive, but uneven p orbitals, which aren't counted, often outweigh it.", "The gradient at Au is less sure than the known error says. Those of linear gold(I) were 11 to 38% too small, and those of square-planar gold(III) up to 1.9 mm/s off, most of all where the measured one is near zero."]}, "run_times": {"this_property": ["r²SCAN single point with electric field gradients (9 atoms, 2,048 k-points): 6.4 min on 4 vCPUs (Intel Xeon).", "r²SCAN single point with electric field gradients on a coarser k-mesh as a check (9 atoms, 1,056 k-points): 78 s on 4 vCPUs (Intel Xeon).", "r²SCAN single point (9 atoms, 480 k-points): 55 s on 4 vCPUs (AMD EPYC).", "Together these used 34 vCPU-minutes."]}}